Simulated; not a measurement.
{"formula": "Na2CeYS4", "space_group": "P2/m", "property": "band gap", "method": {"name": "HSE06, without phonons or spin–orbit coupling", "program": "dft", "known_error": "We have no test on such magnets, and in our tests on 44 magnetic insulators of 3d metals HSE06 missed the measured gap by 0.7 eV on average."}, "notes": ["Coordinates of k are in the reciprocal axes of the conventional cell.", "The remaining notes are on the crystal's structure and ground state.", "r²SCAN leaves the 4f electron of trivalent Ce at the Fermi level, which can make an insulator a metal. A partly filled 4f shell has several states in r²SCAN, and a calculation can end in one that is up to 0.1 eV per atom above the lowest.", "r²SCAN can choose the wrong magnetic order, or give one to a crystal that really has none."], "caution": "The crystal's structure or ground state is in some doubt; see the notes after the results.", "structure": {"cell": {"a": 7.06, "b": 4.071, "c": 7.024, "beta": 109.54}, "sites": [["Na", "1a", 0, 0, 0], ["Na", "1e", 0.5, 0.5, 0], ["Ce", "1f", 0, 0.5, 0.5], ["Y", "1g", 0.5, 0, 0.5], ["S", "2m", 0.2538, 0, 0.7335], ["S", "2n", 0.265, 0.5, 0.2703]], "relaxed_in": "r²SCAN", "starting_structure": "a calculated one from the Alexandria database"}, "values": {"band_gap_eV": 2.79, "gap_type": "direct", "valence_top_at": "zone-boundary point k = (0.5, 0.5, −0.5)", "conduction_bottom_at": "zone-boundary point k = (0.5, 0.5, −0.5)", "least_direct_gap_eV": 2.79}, "ground_state": {"method": "r²SCAN", "program": "dft", "energy_above_hull_meV_per_atom": 7, "band_gap_eV": 0.7, "magnetic_order": "ferromagnetic", "kind_of_order_is_decided_in_this_method": false}, "notes_on_the_results": {"notes": ["Both edges belong to the majority spin.", "The valence bands are as high at the zone-boundary point k = (0.5, 0.5, 0), to within 0.01 eV.", "The remaining notes are on the crystal's structure and ground state.", "The magnetic order is undecided, since the lowest states are too close to rank with confidence.", "The gap depends on the order: in r²SCAN and on the same k-points, another state, with opposed spins and no net moment, has a gap that is 0.09 eV wider."]}, "run_times": {"this_property": ["HSE06 single point with band energies (8 atoms, 45 k-points, bands at 7 k-points, spin-polarised): 2.9 min on 16 vCPUs (Intel Xeon)."]}}